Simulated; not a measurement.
{"formula": "BaMg6Ga2", "space_group": "P4/mmm", "property": "plasma frequency and Fermi velocity", "method": {"name": "r²SCAN", "program": "The DFT code and BoltzTraP2 26.3.1", "known_error": "In our tests on 28 metals, its plasma frequencies missed the measured ones by 13% in the median and were mostly too high, most of all in the magnets Fe and FeSn, at 1.7 and 2.6 times the measured."}, "notes": ["BoltzTraP2 interpolated the bands from 243 irreducible k-points. The sums over the Fermi surface are at 300 K, without spin–orbit coupling. The plasma frequency is Drude's, unscreened. All electrons are taken to have one mean free path λ, which isn't calculated. Correlations that make electrons heavier are left out."], "values": {"plasma_frequency_eV": 5.07, "rms_fermi_velocity_1e5_m_per_s": 7.99, "resistivity_times_mean_free_path_1e-16_ohm_m2": 16.3, "lowest_plasma_frequency_eV": 4.84, "highest_plasma_frequency_eV": 5.5, "resistivity_times_mean_free_path_along_best_axis_1e-16_ohm_m2": 15.0, "resistivity_times_mean_free_path_along_worst_axis_1e-16_ohm_m2": 17.0}, "structure": {"cell": {"a": 4.722, "c": 9.84}, "sites": [["Ba", "1a", 0, 0, 0], ["Mg", "1b", 0, 0, 0.5], ["Mg", "1d", 0.5, 0.5, 0.5], ["Mg", "4i", 0, 0.5, 0.2886], ["Ga", "2h", 0.5, 0.5, 0.1341]], "relaxed_in": "r²SCAN", "starting_structure": "a calculated one from the Alexandria database"}, "ground_state": {"method": "r²SCAN", "program": "dft", "energy_above_hull_meV_per_atom": 15, "magnetic_order": "none"}, "notes_on_the_results": {"notes": ["The plasma frequency is 4.84 eV in the ab plane and 5.50 along c, with a root mean square of 5.07. On their own k-mesh, these sums have 0.38 states per eV and atom at the Fermi level.", "The resistivity times λ is 17.0 × 10⁻¹⁶ Ω m² in the ab plane and 15.0 along c, with a harmonic mean of 16.3."]}, "run_times": {"this_property": ["r²SCAN single point with band energies (9 atoms, 196 k-points, bands at 50 k-points): 16 s on 4 vCPUs (AMD EPYC).", "r²SCAN single point with band energies, 4 runs (9 atoms, 196 k-points): from 8 s (bands at 105 k-points) to 12 s (bands at 320 k-points) on 16 vCPUs (AMD EPYC), summing to 41 s.", "BoltzTraP2, band interpolation and Boltzmann transport, 3 runs (9 atoms, 6 bands): from 9 s (50 irreducible k-points) to 15 s (243 irreducible k-points) on 4 vCPUs (AMD EPYC), summing to 36 s.", "Together these used 14 vCPU-minutes."]}}